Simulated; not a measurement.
{"material": "GaN with In on 8.33% of the cation sites, as a (0001) film at -3% biaxial strain", "wanted": "its permittivity, stiffness and piezoelectric constants", "series": ["GaN with 4 X on cation sites, in a cell of 48 formula units, as a film at -3% strain: the element X changes", "GaN with 4 In on cation sites, in a cell of 48 formula units, as a film: the strain changes", "GaN with n In on cation sites, in a cell of 48 formula units, as a film at -3% strain: the number n changes"], "method": "Plane-wave PAW DFT in our DFT code, at 0 K, in a neutral periodic cell of 48 formula units, Ga44In4N48, with a smooth cutoff centred at 570 eV (510 in HSE06). Structures were searched with the learned potential PET-MAD, and relaxed on the forces of r²SCAN+rVV10. The cations are in one fixed quasi-random arrangement. The film is a bulk cell with no surfaces, whose plane is held at this strain from the same composition's stress-free wurtzite phase (positive is tensile). Its height is free. Values in r²SCAN, PBEsol and LDA are each relaxed again in that functional, on its own lattice. Gaps are between the last filled and the first empty level on four k-points that include Γ, after a search for lower electronic states, and HSE06's are on the r²SCAN+rVV10 structures. Optical permittivities and Born charges are by perturbation theory, on k-points that our DFT code refines. The ions' harmonic response, the stiffness and the Berry phases are by finite differences on a shifted 2×2×2 k-mesh.", "definitions": "Permittivities are relative and at fixed strain, stiffnesses are at fixed field, and piezoelectric constants are the proper ones. All are those of one domain, with no part from moving walls, hopping defects or a change of phase. Axis 3 is c, from a cation to the anion that it bonds along c, and the tensors are averaged about it. d33f = e33/C33 and e31f = e31 − e33·C13/C33 are a clamped film's, kt² = e33²/(e33² + ε₀·ε33·C33), and the sound speed is the longitudinal one at open circuit. Stiffnesses are the slopes of the stress in the strained state, and C13 is that of σ3. The effective polar frequency is that at which one vibration with all the Born charges' strength would give the ions' part of the permittivity. The shifts are means along axis 3, for a field or a strain along it, and linearity is tested only there. Coordinations are Hoppe's effective ones.", "known_errors": ["Mean errors of r²SCAN+rVV10 against measurements at room temperature, with marks that were set beforehand: undoped wurtzites' stiffness, 5% on 15 values (mark 10%); undoped wurtzites' piezoelectric constants, 17% on 6 values (mark 20%); undoped wurtzites' static permittivity, 8% on 5 values (mark 15%); d33 in wurtzite alloys other than AlScN, 57% on 4 values (mark 30%), which misses; their gain in d33, 37% on 6 changes with doping (mark 50%); wurtzites' optical permittivity, 12% on 11 values (mark 10%) and 37% on 5 changes with doping (mark 50%), which misses.", "For GaN alone, the sizes were off by these amounts: static permittivity +0 to +1% (2 values); stiffness −2 to +5% (5 values); optical permittivity +1% (1 value).", "Most alloys' measured values are films' or resonators', and laboratories differ by up to about half, so that error may not all be the method's. Strained films, GaN's piezoelectric constants and hosts other than AlN, GaN and ZnO weren't checked against measurements.", "Against denser k-meshes, in three alloys, the semilocal permittivities, stiffnesses and e33 moved by 0.2% at most, and the shears' e by under 2%.", "In 8 polar cells VASP, along our DFT code's patterns of shifts, differed on average by 12.6% in the ions' part of ε33, 1.2% in e33 and 0.3% in C33.", "In 12 nitride alloys, the standard deviation between two or three quasi-random arrangements was 0 to 8% in e33, 1 to 12% in d33f and 0 to 5% in ε33."], "phases": {"wurtzite": {"static_permittivity_33": {"r²SCAN+rVV10": 10.49, "r²SCAN": 10.6, "PBEsol": 11.15, "LDA": 10.66}, "static_permittivity_11": {"r²SCAN+rVV10": 9.11, "r²SCAN": 9.15, "PBEsol": 9.69, "LDA": 9.32}, "optical_permittivity_33": {"r²SCAN+rVV10": 5.77, "r²SCAN": 5.75, "PBEsol": 6.27, "LDA": 6.07}, "optical_permittivity_11": {"r²SCAN+rVV10": 5.33, "r²SCAN": 5.32, "PBEsol": 5.81, "LDA": 5.61}, "e33_C_per_m2": {"r²SCAN+rVV10": 0.53, "r²SCAN": 0.46, "PBEsol": 0.48, "LDA": 0.55}, "e31_C_per_m2": {"r²SCAN+rVV10": -0.75, "r²SCAN": -0.72, "PBEsol": -0.74, "LDA": -0.77}, "e15_C_per_m2": {"r²SCAN+rVV10": -0.49, "r²SCAN": -0.46, "PBEsol": -0.47, "LDA": -0.49}, "d33f_pm_per_V": {"r²SCAN+rVV10": 1.17, "r²SCAN": 1.04, "PBEsol": 1.13, "LDA": 1.22}, "e31f_C_per_m2": {"r²SCAN+rVV10": -0.88, "r²SCAN": -0.84, "PBEsol": -0.86, "LDA": -0.91}, "thickness_coupling_kt2_percent": {"r²SCAN+rVV10": 0.7, "r²SCAN": 0.5, "PBEsol": 0.6, "LDA": 0.7}, "C33_GPa": {"r²SCAN+rVV10": 449, "r²SCAN": 443, "PBEsol": 425, "LDA": 456}, "C11_GPa": {"r²SCAN+rVV10": 395, "r²SCAN": 393, "PBEsol": 373, "LDA": 396}, "C12_GPa": {"r²SCAN+rVV10": 179, "r²SCAN": 174, "PBEsol": 169, "LDA": 181}, "C13_GPa": {"r²SCAN+rVV10": 114, "r²SCAN": 110, "PBEsol": 108, "LDA": 118}, "C44_GPa": {"r²SCAN+rVV10": 84, "r²SCAN": 86, "PBEsol": 80, "LDA": 84}, "sound_speed_along_c_km_per_s": {"r²SCAN+rVV10": 8.31, "r²SCAN": 8.27, "PBEsol": 8.11, "LDA": 8.29}, "gap_eV": {"r²SCAN+rVV10": 2.1, "r²SCAN": 2.11, "PBEsol": 1.64, "LDA": 1.85, "HSE06": 3.0}, "lattice_constants_A": {"r²SCAN+rVV10": [3.111, 5.3], "r²SCAN": [3.118, 5.309], "PBEsol": [3.115, 5.311], "LDA": [3.086, 5.266]}, "what_explains_them_in_r²SCAN+rVV10": {"c_over_a": 1.704, "mean_u": 0.3686, "least_and_most_buckling_of_a_column_A": [0.62, 0.74], "volume_per_cation_site_A3": 22.2, "density_g_per_cm3": 6.543, "by_element": {"Ga": {"coordination": 4.0, "bond_A": 1.92, "bader_charge_e": 1.67, "born_charge_11_33_e": [2.6, 2.78], "shift_against_N_pm_per_MV_per_cm": 0.2, "shift_against_N_pm_per_percent_of_strain": 0.66}, "In": {"coordination": 4.0, "bond_A": 2.085, "bader_charge_e": 1.58, "born_charge_11_33_e": [2.72, 2.86], "shift_against_N_pm_per_MV_per_cm": 0.25, "shift_against_N_pm_per_percent_of_strain": 1.53}, "N": {"coordination": 3.9, "bond_A": 1.928, "bader_charge_e": -1.67, "born_charge_11_33_e": [-2.61, -2.79]}}, "mean_stress_in_the_plane_GPa": -14.3, "effective_polar_frequency_11_33_per_cm": [584, 558], "ions'_part_of_the_permittivity_33": {"linear": 4.73, "between fields of ±1 MV/cm": 4.73}, "with_the_ions_clamped": {"e33_C_per_m2": -0.96, "C33_GPa": 507}, "ions'_part_of_e33_C_per_m2": {"linear": 1.48, "between strains of ±0.5%": 1.48}}}}, "changes": {"from": "GaN with In on 8.33% of the cation sites, as a (0001) film at 0% biaxial strain", "the wurtzite phase's static permittivity along c": {"r²SCAN+rVV10": -0.38, "r²SCAN": -0.37, "PBEsol": -0.42, "LDA": -0.39, "methods_agree_on_the_sign": "yes"}, "the wurtzite phase's e33, in C/m²": {"r²SCAN+rVV10": -0.32, "r²SCAN": -0.32, "PBEsol": -0.31, "LDA": -0.31, "methods_agree_on_the_sign": "yes"}, "the wurtzite phase's d33 with its plane clamped, in pm/V": {"r²SCAN+rVV10": -1.04, "r²SCAN": -1.02, "PBEsol": -1.06, "LDA": -0.99, "methods_agree_on_the_sign": "yes"}, "the wurtzite phase's thickness coupling kt², in %": {"r²SCAN+rVV10": -1.2, "r²SCAN": -1.1, "PBEsol": -1.1, "LDA": -1.2, "methods_agree_on_the_sign": "yes"}, "the wurtzite phase's C33, in GPa": {"r²SCAN+rVV10": 67, "r²SCAN": 66, "PBEsol": 63, "LDA": 68, "methods_agree_on_the_sign": "yes"}}, "r²SCAN+rVV10_structure_of_the_wurtzite_phase": {"cell_A": [[9.332, 0.0, 0.0], [0.0, 10.775, 0.0], [0.0, 0.0, 10.6]], "fractional_positions": {"Ga": "0.9991 0.0014 0.9997; 0.1655 0.2500 0.9995; 0.0012 0.1669 0.2497; 0.1634 0.4165 0.2469; 0.9965 0.9998 0.4990; 0.1628 0.2510 0.4993; 0.0000 0.1670 0.7488; 0.1621 0.4165 0.7538; 0.9985 0.5005 0.9996; 0.1649 0.7497 0.0003; 0.0015 0.6667 0.2494; 0.1639 0.9161 0.2459; 0.9961 0.4993 0.4996; 0.1623 0.7512 0.4986; 0.0009 0.6657 0.7490; 0.1625 0.9159 0.7539; 0.3326 0.0000 0.9998; 0.5006 0.2468 0.0043; 0.3307 0.1684 0.2473; 0.5016 0.4125 0.2467; 0.5040 0.2477 0.4954; 0.3315 0.1654 0.7529; 0.3308 0.5016 0.0050; 0.4992 0.7507 0.9968; 0.3309 0.6707 0.2475; 0.4998 0.9192 0.2459; 0.5017 0.7524 0.5040; 0.3298 0.6716 0.7534; 0.5020 0.9167 0.7539; 0.6680 0.0004 0.9995; 0.8334 0.2495 0.9990; 0.6686 0.1650 0.2495; 0.8358 0.4127 0.2496; 0.6711 0.9984 0.4989; 0.8336 0.2490 0.4990; 0.6681 0.1627 0.7483; 0.8366 0.4156 0.7499; 0.6697 0.4996 0.0012; 0.8355 0.7514 0.9963; 0.8362 0.9192 0.2487; 0.6728 0.4979 0.5014; 0.8360 0.7510 0.5037; 0.6693 0.6689 0.7495; 0.8351 0.9176 0.7498", "In": "0.3328 0.0002 0.5020; 0.5014 0.4137 0.7565; 0.3326 0.5011 0.4978; 0.6669 0.6681 0.2535", "N": "0.0005 0.0029 0.1824; 0.1652 0.2510 0.1820; 0.9991 0.1651 0.4340; 0.1519 0.4121 0.4278; 0.0004 0.0013 0.6834; 0.1671 0.2508 0.6845; 0.9999 0.1670 0.9326; 0.1657 0.4169 0.9373; 0.9980 0.5009 0.1828; 0.1648 0.7498 0.1825; 0.9981 0.6647 0.4340; 0.1527 0.9127 0.4276; 0.0000 0.4996 0.6835; 0.1645 0.7523 0.6832; 0.0005 0.6658 0.9323; 0.1649 0.9164 0.9370; 0.3310 0.0015 0.1848; 0.5006 0.2455 0.1859; 0.3316 0.1800 0.4284; 0.5148 0.4119 0.4297; 0.3315 0.9974 0.7001; 0.4995 0.2356 0.6778; 0.3332 0.1676 0.9363; 0.4990 0.4159 0.9533; 0.3331 0.5009 0.1897; 0.4890 0.7566 0.1769; 0.3338 0.6826 0.4293; 0.5135 0.9124 0.4280; 0.3209 0.5069 0.6945; 0.4990 0.7505 0.6880; 0.3318 0.6671 0.9362; 0.5009 0.9180 0.9362; 0.6684 0.9997 0.1826; 0.8347 0.2475 0.1831; 0.6699 0.1635 0.4329; 0.8343 0.4141 0.4329; 0.6678 0.9969 0.6833; 0.8328 0.2494 0.6835; 0.6665 0.1668 0.9329; 0.8339 0.4156 0.9331; 0.6696 0.4885 0.1813; 0.8459 0.7570 0.1780; 0.6681 0.6661 0.4509; 0.8341 0.9146 0.4329; 0.6789 0.5048 0.6825; 0.8363 0.7520 0.6867; 0.6673 0.6664 0.9347; 0.8338 0.9181 0.9328"}}, "run_times": ["one phase's search with PET-MAD, and its r²SCAN+rVV10 relaxations in our DFT code (96 atoms): 169 s on 4 vCPUs (AMD EPYC).", "one phase's search with PET-MAD, and its r²SCAN+rVV10 relaxations in our DFT code (96 atoms): 137 s on 8 vCPUs (AMD EPYC).", "one phase's r²SCAN+rVV10 relaxations in our DFT code as a clamped film, with starts and steps from PET-MAD (96 atoms): 175 s on 8 vCPUs (Intel Xeon).", "r²SCAN+rVV10 relaxations and responses to fields and strains, for 1 phase, in our DFT code (96 atoms): 3,772 s on 16 vCPUs (Intel Xeon).", "the phases relaxed again in r²SCAN, in our DFT code, with steps from PET-MAD (96 atoms): 78 s on 8 vCPUs (Intel Xeon).", "r²SCAN relaxations and responses to fields and strains, for 1 phase, in our DFT code (96 atoms): 3,079 s on 16 vCPUs (Intel Xeon).", "the phases relaxed again in PBEsol, in our DFT code, with steps from PET-MAD (96 atoms): 53 s on 8 vCPUs (AMD EPYC).", "PBEsol relaxations and responses to fields and strains, for 1 phase, in our DFT code (96 atoms): 6,421 s on 16 vCPUs (Intel Xeon).", "the phases relaxed again in LDA, in our DFT code, with steps from PET-MAD (96 atoms): 65 s on 8 vCPUs (Intel Xeon).", "LDA relaxations and responses to fields and strains, for 1 phase, in our DFT code (96 atoms): 2,126 s on 16 vCPUs (AMD EPYC).", "HSE06 single points in our DFT code, with a search for lower electronic states (96 atoms): 421 s on 16 vCPUs (Intel Xeon)."]}